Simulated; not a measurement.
{"series": "Hyperfine couplings: pairs of H in oxygen vacancies in amorphous In–Ga–Zn oxide (In:Ga:Zn = 3:1:1)", "what_changes": "the site", "about": "These values are gathered from the members' own records, and the series may have further members that aren't given here. A pair of members is compared in the methods that have both. The methods disagree on it if two put it in opposite orders, each by more than any stated margin, and it's otherwise too close to tell if one is within that margin. Signs are counted likewise. A percentage is null where the mean size is within the margin. Agreement between methods doesn't show that they're right.", "quantities": [{"quantity": "¹H's isotropic coupling at an H that isn't a hydroxyl's at charge +1 (with a neutral H atom or a hole on O), in MHz", "methods_and_checks": ["Plane-wave PAW DFT in VASP 6.6.1, with the potentials In_d, Ga_d_GW, Zn, O and H, at 450 eV, in a periodic amorphous cell of about 72 metal atoms, made self-consistent at the one k-point (¼, ¼, ¼). Each run begins with a rough one in PBEsol, which in a charged cell gives a BRMIX warning, as it starts from neutral atoms. Every run is a single point at a structure that r²SCAN relaxed in our DFT code, in a cell that a learned potential had quenched. A defect's structure is a minimum from a search about one site. It needn't be the lowest there, nor its charge the stable one. The cell has one defect for about 100 O, and a uniform background cancels any charge. Its O are matched to the perfect film's by the least movement, which also names any vacant site, and a distance from the defect is from the nearest of that site and its H. r²SCAN and LAK are meta-GGAs, and HSE06 is a screened hybrid. A hyperfine coupling, as ESR or ENDOR sees it, is between the cell's one unpaired electron and a nucleus, with the atoms at rest, scalar relativity and no spin–orbit coupling. It has an isotropic (Fermi contact) part and a dipolar one, and its principal values include both. The core's polarisation is included for O, and left out for the metals. The nuclear g-factors are 5.586 for ¹H, −0.758 for ¹⁷O, 1.231 for ¹¹⁵In, 1.344 for ⁶⁹Ga and 0.350 for ⁶⁷Zn, from PySCF's table. An atom's spin is that within its own sphere, so the atoms' spins add up to less than one, and H's small sphere holds only about 37% of a neutral H atom's. The spread is the share of the atoms over which the spin lies, by the participation ratio of their spins' sizes. The pattern's standard deviation is that in field of all the ESR lines together, resolved splittings included, from the couplings of all the cell's In, Ga and H, taken as those isotopes, over all directions, at a g of 2 and in a much greater field. It isn't one line's width, and where one nucleus gives most of it, ESR may see separate lines. In, Ga and Zn count as bonded to O within 2.65, 2.35 and 2.5 Å, and to H within 2.45, 2.2 and 2.25, and H to O within 1.3. Such a form is almost never the stable one, and many sites have none. Of about 2,100, 99% lay over the mean of the two neighbouring charges in HSE06, and a neutral H atom by 1.7 to 3.2 eV. In eight small radicals in r²SCAN, each element's largest principal values were on average within 3% of those of PySCF with all electrons. In another, whose spin lies in a p orbital of O, r²SCAN's isotropic part there was 50% too large, and HSE06's 4%. At a Zn with spin in its d shell, the core's term that is left out can exceed the isotropic coupling. In six defects' cells in r²SCAN, four k-points moved the largest isotropic coupling by at most 3%, though in three the gap closed, so a larger cell, which wasn't tried, might not hold the electron so. LAK's and HSE06's values are at r²SCAN's structure, and would differ at their own. No second code has repeated a film. Against the largest principal values at ten nuclei, of interstitial Zn in ZnSe, H in CaF₂, muonium in MgO and the radicals ZnH, GaO and InO, HSE06's median miss was 5%, with eight within 30%, which passes our bars of 15% and three quarters. r²SCAN's was 5%, and LAK's 6%. But the only Ga and In among them, in GaO and InO, were 46 and 68% too small in HSE06, 30 and 44% in r²SCAN, and 10 and 12% in LAK. We found no measured coupling of a vacancy, or in a film."], "members": [{"member": "cell 4, site 144, H 167 (Zn2)", "note": "Its form relaxes to another structure in HSE06.", "r²SCAN": 584.0, "LAK": 553.0, "HSE06": 771.0}, {"member": "cell 4, site 144, H 168 (InGa)", "note": "Its form relaxes to another structure in HSE06.", "r²SCAN": 150.0, "LAK": 132.0, "HSE06": 182.0}], "agreement": {"margin": 10.0, "all methods": {"on_each_member's_sign": {"agree": 2, "disagree": 0}, "on_each_pair's_order": {"agree": 1, "disagree": 0}}, "LAK against r²SCAN": {"on_each_member's_sign": {"agree": 2, "disagree": 0}, "on_each_pair's_order": {"agree": 1, "disagree": 0}, "mean_difference": -24.5, "mean_absolute_difference_as_percent_of_the_mean_size": 6.7, "mean_absolute_difference_in_changes_between_members_as_percent_of_their_mean_size": 3.0}, "HSE06 against r²SCAN": {"on_each_member's_sign": {"agree": 2, "disagree": 0}, "on_each_pair's_order": {"agree": 1, "disagree": 0}, "mean_difference": 110.0, "mean_absolute_difference_as_percent_of_the_mean_size": 29.8, "mean_absolute_difference_in_changes_between_members_as_percent_of_their_mean_size": 35.7}}}]}